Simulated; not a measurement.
{"formula": "CsCeS2F", "space_group": "P2_1/m", "property": "spin–orbit splittings at the band edges", "method": {"name": "r²SCAN with spin–orbit coupling", "program": "dft", "known_error": "In our tests on 11 semiconductors with no atom heavier than tellurium, r²SCAN's split-off energies were typically 5% under the measured ones (in Carrier and Wei, arXiv:cond-mat/0403409), while its gaps are usually too narrow, and its spin splittings have had only one test against measurement (Sakano et al., arXiv:1205.3005)."}, "notes": ["The bands, and so the gap, were made self-consistent with spin–orbit coupling, with no atom moved.", "The crystal has an inversion, which with time reversal keeps every level twofold, so no band's spins are split.", "Coordinates of k are in the reciprocal axes of the conventional cell.", "The remaining notes are on the crystal's structure and ground state.", "The gap in r²SCAN+rVV10 is typically 20 to 30% too narrow, by our tests."], "values": {"r²SCAN_gap_without_the_coupling_eV": 1.47, "r²SCAN_gap_with_the_coupling_eV": 1.38, "valence_top_at": "Γ", "conduction_bottom_at": "near k = (0.17, 0, 0.17)", "valence_spin_splitting_meV": 0, "valence_spin_splitting_coefficient_α_eV_Å": 0, "conduction_spin_splitting_meV": 0, "conduction_spin_splitting_coefficient_α_eV_Å": 0}, "structure": {"cell": {"a": 8.186, "b": 4.132, "c": 9.173, "beta": 106.51}, "sites": [["Cs", "2e", 0.2055, 0.25, 0.3073], ["Ce", "2e", 0.3223, 0.25, 0.8264], ["S", "2e", 0.6618, 0.25, 0.3561], ["S", "2e", 0.6716, 0.25, 0.9695], ["F", "2e", 0.0512, 0.25, 0.7681]], "relaxed_in": "r²SCAN+rVV10", "starting_structure": "a calculated one from the Alexandria database"}, "ground_state": {"method": "r²SCAN+rVV10", "program": "dft", "energy_above_hull_meV_per_atom": 56, "magnetic_order": "none"}, "notes_on_the_results": {"notes": ["Without the coupling, neither edge is a threefold level that lies clear of the other bands, so no split-off energy is given."]}, "run_times": {"this_property": ["r²SCAN single point, 2 runs (10 atoms): 8 s (36 k-points) and 21 s (144 k-points) on 4 vCPUs.", "r²SCAN single point with band energies (10 atoms, 36 k-points, bands at 92 k-points): 6 s on 16 vCPUs (AMD EPYC).", "r²SCAN single point with band energies (10 atoms, 36 k-points, bands at 23 k-points): 14 s on 4 vCPUs (AMD EPYC).", "r²SCAN+SOC single point with band energies (10 atoms, 36 k-points, with a search for the band edges over many further k-points): 9 s on 16 vCPUs (AMD EPYC).", "Together these used 6.9 vCPU-minutes."]}}